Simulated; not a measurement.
{"formula": "SrAg2Au", "space_group": "Cmcm", "property": "orbital make-up of the electronic states", "method": {"name": "r²SCAN, with Löwdin's projections of the states", "program": "our DFT code", "known_error": "In our tests on 61 crystals, our DFT code and VASP agreed within 0.05 eV on a centre and 1 point on a share nine times in ten, but another choice of orbitals often changes a share by 10 to 60% of itself, and typically moves a centre by 0.1 eV, or by 0.3 for an early metal's d and 0.7 for a metal's p."}, "notes": ["Our DFT code projects the states on free atoms' orbitals, made orthogonal by Löwdin's method, and our own script averages over energy, so counts and shares are approximate.", "A shell's centre is the mean energy of the middle 80% of its filled states, over all its element's atoms, and its marks are the means around their 10% and 90% points. Its count includes its share of the bonds, so a formally empty shell has one too.", "Energies are from the Fermi level, and states are counted down to −12 eV. A shell may have gaps between its marks, so its centre is a mean and needn't be a level. Weight in a distant band can pull a mark far out, and the centre too.", "Densities of states are of both spins, and are converged to about 5%, except beside narrow peaks and in dips. Those at the Fermi level are averaged over about 0.1 eV, so beside a steep edge they take in its tail.", "The empty d shell of Sr is projected on for the shares, and not for the counts.", "The d shell of Sr is wide enough to take in part of the neighbours' states, so its weight at the Fermi level can be too high.", "These states are calculated without spin–orbit coupling, which would split Au 5d."], "caution": "Some of these results are doubtful; see the notes after them.", "values": {"filled_shells": {"Ag 4d": {"electrons_per_atom": 9.9, "centre_eV": -4.7, "lower_mark_eV": -5.7, "upper_mark_eV": -3.5}, "Au 5d": {"electrons_per_atom": 9.8, "centre_eV": -4.46, "lower_mark_eV": -5.6, "upper_mark_eV": -3.3}}, "states_at_the_fermi_level_per_eV_per_atom": 0.31, "mean_states_per_eV_per_atom_in_ranges_from_the_fermi_level": {"−1.5 to 0 eV": 0.28, "−0.3 to 0 eV": 0.32, "0 to 0.3 eV": 0.28, "0 to 1.5 eV": 0.43}, "shares_at_the_fermi_level_percent": {"Sr 4d": 31, "Ag 4d": 4, "Au 5d": 4, "the rest": 61}, "states_at_the_fermi_level_per_eV_per_atom_of_its_element": {"Sr 4d": 0.38, "Ag 4d": 0.027, "Au 5d": 0.048}}, "structure": {"cell": {"a": 4.655, "b": 10.626, "c": 7.451}, "sites": [["Sr", "4c", 0, 0.0815, 0.25], ["Ag", "8f", 0, 0.3731, 0.0599], ["Au", "4c", 0, 0.7885, 0.25]], "relaxed_in": "r²SCAN", "starting_structure": "a calculated one from the Alexandria database"}, "ground_state": {"method": "r²SCAN", "program": "our DFT code", "energy_above_hull_meV_per_atom": 35, "magnetic_order": "none"}, "notes_on_the_results": {"notes": ["Within 1.5 eV of the Fermi level the density of states, per eV and atom and averaged over about 0.1 eV, is highest (0.62) at +1.30 eV. Within 1.5 eV of the Fermi level it is lowest (0.22) at −1.00 eV.", "The rest of the states lies in shells that aren't named, such as most elements' outer s, or in no orbital, as between the atoms. At the Fermi level it is so large that the named shells are a poor description. Most metals' empty p shells aren't projected on, so their neighbours' counts and shares take in part of that weight."]}, "run_times": {"this_property": ["Our DFT code, r²SCAN single point with density of states, 2 runs (8 atoms, 320 k-points, 2,304-point k-mesh for the density of states): 37 to 43 s each on 16 vCPUs (Intel Xeon).", "Of these, the runs added for the analysis of the shells (methods run: r²SCAN) used 11 vCPU-minutes.", "Of these, the runs added for the analysis of the Fermi level (methods run: r²SCAN) used 9.9 vCPU-minutes.", "A calculation may also rest on runs that weren't added for it."]}}